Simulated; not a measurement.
{"formula": "V3GaC2", "space_group": "P6_3/mmc", "property": "relaxed structure and formation energy", "method": {"name": "r²SCAN", "program": "dft", "known_error": "On alloys and other crystals with few anions or none in our tests, it missed measured formation enthalpies by 0.05 eV per atom and volumes by 1.5% on average. Its competing phases and elements may have used any of our builds. Put on one zero, their energies agreed within 0.13 meV per atom in nine of ten, but about one magnetic run in fifty ended in another state."}, "notes": ["A learned potential took the relaxation's first steps, and DFT finished it. No distortion of lower symmetry was looked for, except any that an order of spins or orbitals brings, so the crystal may be unstable against one.", "The hull is built from a list of measured and predicted phases of these elements, in the same method. Most of those were relaxed by a learned potential and then loosely by DFT, which in a few left the potential's cell as it was.", "In our tests the cohesive energies of 22 transition metals missed by 0.4 eV per atom on average, and a compound carries its elements' errors in proportion.", "The states at the Fermi level are averaged over about 0.1 eV.", "A label such as V1 counts that element's sites, in the structure's order.", "The formation energy is relative to bcc V, α-Ga and graphite.", "Our list of phases has no other structure of this formula, so none was compared."], "structure": {"cell": {"a": 2.919, "c": 17.603}, "sites": [["V", "2a", 0, 0, 0], ["V", "4f", "1/3", "2/3", 0.1303], ["Ga", "2b", 0, 0, 0.25], ["C", "4f", "1/3", "2/3", 0.57]], "relaxed_in": "r²SCAN", "before_relaxation": {"source": "a calculated one, made by putting other elements into a structure from the Materials Project or the Crystallography Open Database and relaxing it with the learned potential PET-OMat", "space_group": "P6_3/mmc", "cell": {"a": 2.957, "c": 17.547}, "sites": [["V", "2a", 0, 0, 0], ["V", "4f", "1/3", "2/3", 0.1291], ["Ga", "2b", 0, 0, 0.25], ["C", "4f", "1/3", "2/3", 0.5701]]}}, "values": {"formation_energy_eV_per_atom": -0.602, "energy_above_hull_meV_per_atom": 0, "cohesive_energy_eV_per_atom": 5.95, "band_gap_eV": 0.0, "states_at_fermi_level_per_eV_per_atom": 0.57, "unenhanced_sommerfeld_coefficient_mJ_per_K2_per_mol_of_atoms": 1.35, "density_g_per_cm3": 6.31, "volume_Å3_per_atom": 10.82, "magnetic_order": "none", "dimensions_of_bonding": 3, "is_polar": false, "nearest_neighbours_Å": {"V–C": 1.99, "V–Ga": 2.7}, "neighbours": {"V1": "6 C at 2.09 Å and 12 V (6 at 2.85 and 6 at 2.92 Å) [VC₆ octahedron]", "V2": "3 C at 1.99 Å, 3 Ga at 2.70 Å and 9 V (3 at 2.85 and 6 at 2.92 Å)", "Ga": "6 V at 2.70 Å and 6 Ga at 2.92 Å [anticuboctahedron]", "C": "6 V (3 at 1.99 and 3 at 2.09 Å) [CV₆ octahedron]"}, "lowest_mixture_of_other_formulas": [{"formula": "V4GaC3", "space_group": "P6_3/mmc", "share_of_atoms": 0.667, "formation_energy_eV_per_atom": -0.605, "structure_is_by_analogy": true}, {"formula": "V2GaC", "space_group": "P6_3/mmc", "share_of_atoms": 0.333, "formation_energy_eV_per_atom": -0.586, "structure_is_from": "the Materials Project"}], "energy_above_that_mixture_meV_per_atom": -4}, "notes_on_the_results": {"notes": ["Through its 6 C, V1 shares edges with 12 V, and corners with 6 V (V–C–V 176°). Through its 3 C, V2 shares edges with 3 V, and corners with 9 V (V–C–V 94 to 176°). That count leaves out Ga.", "The relaxed crystal is itself among the listed phases, one from OQMD.", "No lower state came from starting with parallel or opposed spins."]}, "run_times": {"relaxation_and_ground_state": ["The learned potential PET-OMat, first guess at the structure, which DFT may not use (12 atoms): 10 s on 4 vCPUs (AMD EPYC).", "r²SCAN single point, 14 runs: from 8 s (12 atoms, 288 k-points, spin-polarised, light settings) to 48 s (24 atoms, 144 k-points, spin-polarised, light settings) on 4 vCPUs, summing to 4.9 min.", "r²SCAN single point, 2 runs (24 atoms, 144 k-points, spin-polarised, light settings): 17 s each on 16 vCPUs (AMD EPYC).", "r²SCAN relaxation (12 atoms, 507 k-points, 7 steps): 17 s on 4 vCPUs (AMD EPYC 9R45).", "r²SCAN single point with band energies (12 atoms, 588 k-points, bands at 162 k-points): 36 s on 4 vCPUs (Intel Xeon Platinum 8488C).", "Together these used 33 vCPU-minutes."]}}